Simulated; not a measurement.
{"formula": "Zr2Co2Al", "space_group": "Immm", "property": "magnetic moments under pressure", "method": {"name": "r²SCAN, from cells of slightly less and more volume with the shape and atoms relaxed, at 0 K", "program": "dft", "known_error": "In our tests of r²SCAN on three strongly magnetic metals, the net moment's fall with pressure was within 12% of the measured one in two of them, but three times too small in YFe₂, and in 29 crystals whose d ln m/d ln V was 1 or more, another meta-GGA found no magnetic order in half, and typically differed by a factor of two in the rest."}, "notes": ["The remaining notes are on the crystal's structure and ground state.", "r²SCAN puts the magnetic metals Cr, Fe and Co too low in energy beside many of their compounds, so one that has been made can seem unstable, most of all where that element is among its competing phases."], "caution": "The crystal's structure or ground state is in some doubt; see the notes after the results.", "structure": {"cell": {"a": 4.034, "b": 5.246, "c": 7.515}, "sites": [["Zr", "4i", 0, 0, 0.2968], ["Co", "4g", 0, 0.2678, 0], ["Al", "2b", 0, 0.5, 0.5]], "relaxed_in": "r²SCAN", "starting_structure": "a calculated one from the Open Quantum Materials Database"}, "values": {"log_moment_slope_with_log_volume": 13.3, "hydrostatic_bulk_modulus_GPa": 137}, "ground_state": {"method": "r²SCAN", "program": "dft", "energy_above_hull_meV_per_atom": 68, "magnetic_order": "antiferromagnetic"}, "notes_on_the_results": {"notes": ["With 2% less and more volume (steps of 0.02 in ln V), and the shape and atoms relaxed, in the same magnetic order, the pressure changes by +2.87 and −2.61 GPa, which is a bulk modulus of 137 GPa. Each 1% of volume changes a by 0.25%, b by 0.35% and c by 0.40%.", "The integral of the spin density's size, which is 0.29 μB per atom, changes by −28.49% when squeezed and by +24.81% when stretched, so d ln m/d ln V is 13.33.", "The remaining notes are on the crystal's structure and ground state.", "Learned potentials relaxed some other structures of this formula and put them higher, and DFT didn't calculate them, so one may still be lower.", "DFT often gives a metal weak moments that the real one lacks, so this one's may not be real."]}, "run_times": {"this_property": ["r²SCAN relaxation in a fixed cell, 7 runs (5 atoms, 1,152 k-points, spin-polarised): from 22 s (2 steps) to 44 s (3 steps) on 16 vCPUs (Intel Xeon), summing to 4.1 min."]}}